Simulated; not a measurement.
{"formula": "LiTl2IrCl6", "space_group": "P-3m1", "property": "relaxed structure and formation energy", "method": {"name": "r²SCAN+rVV10", "program": "our DFT code"}, "notes": ["The values with spin–orbit coupling rest on a further run, with no atom moved. All the others leave it out. In our tests on six compounds, our DFT code and VASP differed by 0.01 eV per atom on average in the coupling's effect on the formation energy.", "The hull is built from a list of measured and predicted phases of these elements, in the same method. Most of those were relaxed by a learned potential and then loosely by DFT, which in a few left the potential's cell as it was.", "In our tests the cohesive energies of 22 transition metals missed by 0.4 eV per atom on average, and a compound carries its elements' errors in proportion.", "Without spin–orbit coupling, which lowers free atoms of Tl, Pb, Bi and Po, the cohesive energy is too high.", "The formation energy is relative to bcc Li, hcp Tl, fcc Ir and Cl₂ molecules.", "Our list of phases has no other structure of this formula, so none was compared.", "In our tests on compounds of Rh, Ir, Pd, Pt or Au with oxygen or a halogen, the gap in r²SCAN+rVV10 was typically 30 to 50% narrower than HSE06's, which may itself be too wide.", "With spin–orbit coupling a gap in r²SCAN+rVV10 is usually too narrow, so it needn't be nearer the real one than the gap without."], "values": {"formation_energy_eV_per_atom": -1.251, "energy_above_hull_meV_per_atom": 0, "cohesive_energy_eV_per_atom": 3.43, "band_gap_eV": 2.14, "gap_is_direct": false, "least_direct_gap_eV": 2.26, "density_g_per_cm3": 5.72, "volume_Å3_per_atom": 23.82, "magnetic_order": "none", "formation_energy_with_spin_orbit_eV_per_atom": -1.218, "band_gap_with_spin_orbit_eV": 1.93, "least_direct_gap_with_spin_orbit_eV": 2.05, "dimensions_of_bonding": 3, "is_polar": false, "nearest_neighbours_Å": {"Ir–Cl": 2.35, "Li–Cl": 2.5, "Tl–Cl": 3.3}, "neighbours": {"Li": "6 Cl at 2.50 Å [LiCl₆ octahedron, angles 84 to 96°]", "Tl": "12 Cl (3 at 3.30, 6 at 3.42 and 3 at 3.86 Å)", "Ir": "6 Cl at 2.35 Å [IrCl₆ octahedron]", "Cl": "1 Ir at 2.35 Å, 1 Li at 2.50 Å and 4 Tl (1 at 3.30, 2 at 3.42 and 1 at 3.86 Å)"}, "shortest_distances_of_other_pairs_Å": {"Li–Ir": 2.95}, "lowest_mixture_of_other_formulas": [{"formula": "Tl3Ir2Cl9", "space_group": "P6_3/mmc", "share_of_atoms": 0.467, "formation_energy_eV_per_atom": -0.982, "structure_is_by_analogy": true}, {"formula": "Tl3IrCl6", "space_group": "P2_1/c", "share_of_atoms": 0.333, "formation_energy_eV_per_atom": -1.067, "structure_is_by_analogy": true}, {"formula": "LiCl", "space_group": "Fm-3m", "share_of_atoms": 0.2, "formation_energy_eV_per_atom": -2.126, "structure_is_from": "the Materials Project"}], "energy_above_that_mixture_meV_per_atom": -12}, "structure": {"cell": {"a": 6.827, "c": 5.9}, "sites": [["Li", "1a", 0, 0, 0], ["Tl", "2d", "1/3", "2/3", 0.2882], ["Ir", "1b", 0, 0, 0.5], ["Cl", "6i", 0.1627, 0.8373, 0.7301]], "relaxed_in": "r²SCAN+rVV10", "before_relaxation": {"source": "a calculated one, made by putting other elements into a structure from the Materials Project or the Crystallography Open Database and relaxing it with the learned potential PET-OMat", "space_group": "P-3m1", "cell": {"a": 7.125, "c": 6.157}, "sites": [["Li", "1a", 0, 0, 0], ["Tl", "2d", "1/3", "2/3", 0.3286], ["Ir", "1b", 0, 0, 0.5], ["Cl", "6i", 0.1558, 0.8442, 0.7251]]}}, "notes_on_the_results": {"notes": ["DFT reaches this structure both by itself and after a learned potential has taken the relaxation's first steps. No distortion of lower symmetry was looked for, except any that an order of spins or orbitals brings, so the crystal may be unstable against one.", "Through its 6 Cl, Li shares faces with 6 Tl and 2 Ir, and corners with 6 Tl. Through its 12 Cl, Tl shares faces with 3 Li, 8 Tl and 3 Ir, and corners with 3 Li, 6 Tl and 3 Ir. Through its 6 Cl, Ir shares faces with 2 Li and 6 Tl, and corners with 6 Tl.", "The relaxed crystal is itself among the listed phases, one from our own calculations.", "No moments survive from a start with parallel spins.", "The band gap is indirect, from K to L. The least direct gap lies at L."], "on_the_method": {"known_error": "On compounds with a large volume per atom in our tests, it missed measured formation enthalpies by 0.06 eV per atom and volumes by 1.7% on average. Its competing phases and elements may have used any of our builds. Put on one zero, their energies agreed within 0.13 meV per atom in nine of ten, but about one magnetic run in fifty ended in another state."}}, "run_times": {"relaxation_and_ground_state": ["Our DFT code, r²SCAN+rVV10 single point, 3 runs (10 atoms): from 6 s (36 k-points) to 17 s (48 k-points, spin-polarised) on 4 vCPUs, summing to 40 s.", "Our DFT code, r²SCAN+rVV10 relaxation, 3 runs (10 atoms): from 17 s (36 k-points, 5 steps) to 28 s (48 k-points, 7 steps) on 4 vCPUs (Intel Xeon), summing to 62 s.", "Our DFT code, r²SCAN+rVV10 relaxation (10 atoms, 180 k-points, 2 steps): 5 s on 16 vCPUs (AMD EPYC).", "Our DFT code, r²SCAN+rVV10 single point with band energies, 3 runs (10 atoms, 48 k-points): from 8 s (bands at 30 k-points) to 22 s (bands at 54 k-points) on 4 vCPUs, summing to 49 s.", "Our DFT code, r²SCAN+rVV10+SOC single point with band energies, 2 runs (10 atoms, 36 k-points): 5 s (bands at 9 k-points) and 17 s (with a search for the band edges over many further k-points) on 16 vCPUs.", "Together these used 17 vCPU-minutes."]}}